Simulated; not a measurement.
{"formula": "PrP3O9", "space_group": "C222_1", "property": "band gap under pressure", "method": {"name": "r²SCAN, from cells of slightly less and more volume with the shape and atoms relaxed, at 0 K", "program": "our DFT code", "known_error": "In our tests of r²SCAN on nine mostly stiff crystals without moments, the gap's dE/d ln V was on average 1.0 eV from the measured one and its dE/dP 7 meV per GPa, though a soft crystal's error per GPa can be many times that; none of those tests used our PAW files with 4f in the core."}, "notes": ["With 4f held in the core, the band edges are those of the other electrons, and the real crystal may have a 4f level between them.", "The remaining notes are on the crystal's structure and ground state.", "Pr is calculated as trivalent, with its 4f electrons held in the core, so their moment and levels are left out. Its PAW file is pslibrary's, regenerated with an added f projector that was set by agreement with VASP.", "Pr's filled 4f level can really lie above the anions' bands, and narrow the gap greatly.", "The gap in r²SCAN is usually too narrow, unless a real 4f level lies inside it."], "caution": "The crystal's structure or ground state is in some doubt; see the notes after the results.", "values": {"gap_slope_with_pressure_meV_per_GPa": 45.7, "gap_slope_with_log_volume_eV": -3.31, "least_direct_gap_slope_with_log_volume_eV": -3.29, "hydrostatic_bulk_modulus_GPa": 72.3}, "structure": {"cell": {"a": 8.601, "b": 11.269, "c": 7.361}, "sites": [["Pr", "4a", 0.1241, 0, 0], ["P", "4a", 0.7482, 0, 0], ["P", "8c", 0.009, 0.3259, 0.5475], ["O", "4b", 0, 0.6233, 0.25], ["O", "8c", 0.0213, 0.1968, 0.9583], ["O", "8c", 0.1387, 0.3914, 0.0421], ["O", "8c", 0.1527, 0.3731, 0.4631], ["O", "8c", 0.1539, 0.0196, 0.3333]], "relaxed_in": "r²SCAN", "starting_structure": "a measured one from the Crystallography Open Database"}, "ground_state": {"method": "r²SCAN", "program": "our DFT code", "energy_above_hull_meV_per_atom": 0, "band_gap_eV": 6.29, "magnetic_order_without_4f_moments": "none"}, "notes_on_the_results": {"notes": ["With 2% less and more volume (steps of 0.02 in ln V), and the shape and atoms relaxed, the pressure changes by +1.51 and −1.38 GPa, which is a bulk modulus of 72.3 GPa. Each 1% of volume changes a by 0.20%, b by 0.31% and c by 0.48%.", "The r²SCAN gap changes by +65 meV when squeezed and by −67 meV when stretched, so dE/d ln V is −3.31 eV and dE/dP is 45.7 meV per GPa.", "The gap stays direct, so the least direct gap has nearly the same slope.", "The remaining notes are on the crystal's structure and ground state.", "Learned potentials relaxed some other structures of this formula and put them higher, and DFT didn't calculate them, so one may still be lower."]}, "run_times": {"this_property": ["Our DFT code, r²SCAN relaxation in a fixed cell, 6 runs (26 atoms, 128 k-points): from 26 s (3 steps) to 50 s (7 steps) on 16 vCPUs (AMD EPYC), summing to 3.7 min.", "Our DFT code, r²SCAN single point with band energies, 3 runs (26 atoms): from 12 s (32 k-points, bands at 36 k-points) to 17 s (36 k-points, bands at 36 k-points) on 16 vCPUs (AMD EPYC), summing to 44 s.", "Together these used 70 vCPU-minutes."]}}